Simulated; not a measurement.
{"formula": "Sr2Ag3Au", "space_group": "Fmmm", "property": "plasma frequency and Fermi velocity", "method": {"name": "r²SCAN", "program": "The DFT code and BoltzTraP2 26.3.1", "known_error": "In our tests on 28 metals, its plasma frequencies missed the measured ones by 13% in the median and were mostly too high, most of all in the magnets Fe and FeSn, at 1.7 and 2.6 times the measured."}, "notes": ["BoltzTraP2 interpolated the bands from 5680 irreducible k-points. The sums over the Fermi surface are at 300 K, without spin–orbit coupling. The plasma frequency is Drude's, unscreened. All electrons are taken to have one mean free path λ, which isn't calculated. Correlations that make electrons heavier are left out."], "caution": "The crystal's structure or ground state is in some doubt; see the notes after the results.", "structure": {"cell": {"a": 8.055, "b": 9.507, "c": 16.456}, "sites": [["Sr", "8f", 0.25, 0.25, 0.25], ["Sr", "8g", 0.2473, 0, 0], ["Ag", "8i", 0, 0, 0.3342], ["Ag", "16m", 0, 0.2485, 0.417], ["Au", "8i", 0, 0, 0.1667]], "relaxed_in": "r²SCAN", "starting_structure": "a calculated one from the Alexandria database"}, "values": {"plasma_frequency_eV": 4.58, "rms_fermi_velocity_1e5_m_per_s": 7.97, "resistivity_times_mean_free_path_1e-16_ohm_m2": 19.5, "lowest_plasma_frequency_eV": 3.96, "highest_plasma_frequency_eV": 4.94, "resistivity_times_mean_free_path_along_best_axis_1e-16_ohm_m2": 17.0, "resistivity_times_mean_free_path_along_worst_axis_1e-16_ohm_m2": 25.8}, "ground_state": {"method": "r²SCAN", "program": "dft", "energy_above_hull_meV_per_atom": 15, "magnetic_order": "none"}, "notes_on_the_results": {"notes": ["The plasma frequency is 4.94 eV along c, 4.78 along b and 3.96 along a, with a root mean square of 4.58. On their own k-mesh, these sums have 0.33 states per eV and atom at the Fermi level.", "The resistivity times λ is 17.0 × 10⁻¹⁶ Ω m² along c, 17.8 along b and 25.8 along a, with a harmonic mean of 19.5.", "The remaining notes are on the crystal's structure and ground state.", "Another structure of this formula, one from Alexandria in space group Cm, lies 13 meV per atom below the crystal."]}, "run_times": {"this_property": ["r²SCAN single point with band energies, 19 runs (12 atoms, 189 k-points): from 18 s (bands at 54 k-points) to 1.9 min (bands at 812 k-points) on 16 vCPUs, summing to 16 min.", "BoltzTraP2, band interpolation and Boltzmann transport, 5 runs (12 atoms, 6 bands): from 6 s (54 irreducible k-points) to 37 s (2,116 irreducible k-points) on 4 vCPUs (AMD EPYC), summing to 72 s.", "BoltzTraP2, band interpolation and Boltzmann transport (12 atoms, 6 bands, 5,680 irreducible k-points): 1.8 min on 32 vCPUs (AMD EPYC).", "Together these used 5.2 vCPU-hours."]}}